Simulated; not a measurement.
{"formula": "CaCu2O4", "space_group": "Pmna", "property": "lattice thermal conductivity", "of": {"temperature_K": 600}, "method": {"name": "the phonons' Boltzmann equation with three-phonon, four-phonon and isotope scattering, and wave-like tunnelling between branches, on forces from r²SCAN", "program": "The DFT code, phono3py 4.13 and FourPhonon 1.3, with our own scripts for the force constants", "known_error": "In our test of r²SCAN near 300 K on 44 crystals that are bonded in three dimensions, it lay typically 13% above single crystals' measured values and 50% above polycrystals', and one in ten was off by a factor of 2."}, "notes": ["The crystal is taken as perfectly ordered, and any mixing of its elements on one kind of site, as in a solid solution, would usually lower the conductivity, and greatly if their masses differ widely.", "The conductivity is a mean over directions, for the perfect lattice as it is at 0 K, whether or not that survives to this temperature.", "The force constants were fitted to the forces in 100 randomly displaced supercells, with Born charges found by perturbation theory with r²SCAN.", "The strongest bonds set the cubic forces' share, which says little of a loosely held atom.", "The carriers' medians are weighted by the heat that each mode carries, and that of the free path needn't be the product of the other two. These medians follow whichever modes still carry the heat, so more scattering can raise them.", "The carriers' speed along a direction is only its part that way, and the figures that name no direction are of the mean.", "Branches are counted from the lowest at each wavevector.", "The phonons' mesh has 585 wavevectors, and a listed mode's share of the heat is that of all its equivalent wavevectors together. The modes nearest Γ also stand for the longer waves that the mesh misses, so their shares, and those of the lowest frequencies, depend on the mesh.", "Tunnelling between branches is in the conductivity, and is left out of the shares of the heat and of the medians.", "An element's sites are numbered in the order in which the structure lists them.", "Wavevectors q are in the reciprocal axes of the conventional cell.", "The remaining notes are on the crystal's structure and ground state.", "In our tests on oxides and fluorides of Cu or Ag that is beyond divalent, the gap in r²SCAN was typically 45 to 65% narrower than HSE06's, which may itself be too wide."], "structure": {"cell": {"a": 5.255, "b": 3.939, "c": 8.232}, "sites": [["Ca", "2a", 0, 0, 0], ["Cu", "4h", 0, 0.3242, 0.3596], ["O", "4f", 0.2681, 0.5, 0], ["O", "4g", 0.25, 0.0998, 0.25]], "relaxed_in": "r²SCAN", "starting_structure": "a calculated one from the Alexandria database"}, "values": {"conductivity_W_per_m_K": 4.4, "conductivity_by_axis_W_per_m_K": {"a": 6.4, "b": 2.2, "c": 4.5}, "isotopically_pure_conductivity_W_per_m_K": 4.4, "conductivity_in_100_nm_grains_W_per_m_K": 3.6, "conductivity_by_axis_within_one_100_nm_grain_W_per_m_K": {"a": 5.2, "b": 1.7, "c": 3.9}, "frequency_below_which_heat_is_carried_in_100_nm_grains_cm-1": {"50%": 92, "90%": 281}, "percent_of_heat_by_the_lowest_three_branches_in_100_nm_grains": 60, "lattice_thermal_diffusivity_mm2_per_s": 1.4, "isochoric_heat_capacity_MJ_per_m3_K": 3.14, "heat_carriers": {"median_free_path_nm": 11, "median_speed_km_per_s": 3.1, "median_lifetime_ps": 3.8, "percent_of_heat_capacity_that_carries_half_the_heat": 1.5}, "heat_carriers_along_the_best_direction": {"median_speed_km_per_s": 2.3, "median_lifetime_ps": 3.8, "percent_of_heat_capacity_that_carries_half_the_heat": 1.0}, "heat_carriers_along_the_worst_direction": {"median_speed_km_per_s": 2.1, "median_lifetime_ps": 6.0, "percent_of_heat_capacity_that_carries_half_the_heat": 0.32}, "frequency_below_which_heat_is_carried_cm-1": {"50%": 79, "90%": 240}, "percent_of_heat_by_frequency_cm-1": {"0 to 50": 23, "50 to 100": 38, "100 to 150": 19, "150 to 200": 7, "200 to 250": 3, "250 to 300": 2, "300 to 350": 1, "350 to 400": 1, "over 400": 5}, "percent_of_heat_by_branch": {"1": 20, "2": 24, "3": 22, "4": 6, "5": 6, "6": 2, "7 to 42": 20}, "modes_that_carry_the_most_heat": [{"branch": 3, "at": "q = (1/9, 0, 0)", "equivalent_wavevectors": 2, "frequency_cm-1": 55, "speed_km_per_s": 7.7, "lifetime_ps": 18, "percent_of_heat": 3.9}, {"branch": 3, "at": "q = (1/9, 1/13, 0)", "equivalent_wavevectors": 4, "frequency_cm-1": 59, "speed_km_per_s": 7.2, "lifetime_ps": 9.1, "percent_of_heat": 2.9}, {"branch": 2, "at": "q = (1/9, 1/13, 1/5)", "equivalent_wavevectors": 8, "frequency_cm-1": 50, "speed_km_per_s": 3.9, "lifetime_ps": 14, "percent_of_heat": 2.5}, {"branch": 3, "at": "q = (1/9, 1/13, 1/5)", "equivalent_wavevectors": 8, "frequency_cm-1": 72, "speed_km_per_s": 5.7, "lifetime_ps": 4.2, "percent_of_heat": 1.6}, {"branch": 3, "at": "q = (1/9, 0, 1/5)", "equivalent_wavevectors": 4, "frequency_cm-1": 66, "speed_km_per_s": 6.5, "lifetime_ps": 5.2, "percent_of_heat": 1.5}, {"branch": 2, "at": "q = (1/9, 2/13, 1/5)", "equivalent_wavevectors": 8, "frequency_cm-1": 59, "speed_km_per_s": 4.1, "lifetime_ps": 8.8, "percent_of_heat": 1.5}, {"branch": 1, "at": "q = (1/9, 1/13, 0)", "equivalent_wavevectors": 4, "frequency_cm-1": 29, "speed_km_per_s": 3.2, "lifetime_ps": 21, "percent_of_heat": 1.4}, {"branch": 2, "at": "q = (0, 0, 1/5)", "equivalent_wavevectors": 2, "frequency_cm-1": 30, "speed_km_per_s": 3.6, "lifetime_ps": 23, "percent_of_heat": 1.3}], "heat_capacity_weighted_anharmonic_linewidth_percent_of_frequency": 3.1, "cubic_forces_at_classical_thermal_displacements_percent_of_harmonic": 23, "four_phonon_percent_of_heat_carrying_phonons_scattering": 9, "tunnelling_percent_of_conductivity": 9}, "ground_state": {"method": "r²SCAN", "program": "dft", "energy_above_hull_meV_per_atom": 47, "magnetic_order": "none"}, "notes_on_the_results": {"notes": ["The conductivity would be 10% higher without four-phonon scattering, and unchanged in the relaxation-time approximation.", "Our own correction for the longest sound waves, which phono3py's mesh samples poorly, gives 10% of the conductivity.", "The grains' walls are taken to scatter every phonon. The conductivity in grains includes 0.40 W/(m K) of tunnelling, which was calculated again with the walls' scattering added to the modes' widths. The values by axis within one grain include tunnelling.", "Tunnelling isn't calculated again for the mean values without four-phonon scattering and with one isotope of each element, but is held at 0.40 W/(m K).", "By the fitted force constants, the lowest optical mode at Γ is 106 cm⁻¹, moving the atoms mostly along b, with 40% of its kinetic energy on Ca, 36% on Cu and 23% on O (21% on O1); and the lowest mode of the waves that double the cell, at q = (0, 1/2, 1/2), is 61 cm⁻¹, with 61% of its kinetic energy on Cu and 30% on O (20% on O2 and 10% on O1). A mode can be low because its atoms are heavy, so these shares needn't show which atom is held most loosely.", "A separate calculation of its harmonic spectrum, by frozen waves, found no imaginary mode at its own wavevectors.", "The remaining notes are on the crystal's structure and ground state.", "The crystal lies 47 meV per atom above another structure of this formula, one from the Materials Project in space group I4_1/a."]}, "run_times": {"this_property": ["Drawing of randomly displaced supercells: 2 s on 4 vCPUs (AMD EPYC).", "r²SCAN single point, 90 runs: from 6 s (56 atoms, 2×2×2 k-mesh) to 41 s (70 atoms, 3×3×3 k-mesh) on 16 vCPUs (AMD EPYC), summing to 22 min.", "r²SCAN single point, 14 runs (42 atoms, 12 k-points): 27 to 32 s each on 4 vCPUs (AMD EPYC), summing to 7.0 min.", "r²SCAN DFPT permittivity and Born charges with their ground state (14 atoms, 120 k-points, further k-points of its own for the field's response): 15 s on 16 vCPUs (AMD EPYC).", "phono3py and FourPhonon, phonon Boltzmann transport with three-phonon scattering and randomly sampled four-phonon processes, after a fit of force constants to given forces (14 atoms, 585 three-phonon q-points): 3.6 min on 16 vCPUs (AMD EPYC).", "Together these used 7.3 vCPU-hours."]}}